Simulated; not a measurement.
{"formula": "Nb6FeIn", "space_group": "Pm-3", "property": "magnetic ground state among collinear orders", "method": {"name": "r²SCAN", "program": "dft", "known_error": "On metals of V to Ni other than oxides and halides in our tests, it told rightly whether a magnet has a net moment or is an antiferromagnet in 82 of 96, made strong magnets' net moments 14% too large on average, and gave moments to 13 of 22 that have no magnetic order. Its competing phases and elements may have used any of our builds. Put on one zero, their energies agreed within 0.13 meV per atom in nine of ten, but about one magnetic run in fifty ended in another state."}, "notes": ["The moments are spins alone, and a site's is that within a sphere whose radius is about 0.4 of its atom's shortest bond.", "r²SCAN puts the magnetic metals Cr, Fe and Co too low in energy beside many of their compounds, so one that has been made can seem unstable, most of all where that element is among its competing phases.", "Plain r²SCAN's moments in the antiferromagnetic metals that we tested were about right where the measured ones are large, but 1 to 2 μB too high where those are about 2 μB or less. Plain r²SCAN also gives moments, small or large, to many metals that have no magnetic order."], "caution": "Some of these results are doubtful; see the notes after them.", "structure": {"cell": {"a": 5.209}, "sites": [["Nb", "6f", 0.2392, 0, 0.5], ["Fe", "1a", 0, 0, 0], ["In", "1b", 0.5, 0.5, 0.5]], "relaxed_in": "r²SCAN", "starting_structure": "a calculated one from the Alexandria database"}, "values": {"magnetic_order": "antiferromagnetic", "kind_of_order_is_decided_in_this_method": true, "net_moment_μB_per_formula_unit": 0.0, "site_moments_μB": {"Fe": [2.68, -2.68]}, "list_of_orders": [{"order": "the ground state's order (spins opposed in all of the Fe–Fe pairs at 5.21 Å)", "energy_meV_per_magnetic_atom": -74}, {"order": "spins opposed in 2/3 of the Fe–Fe pairs at 5.21 Å", "energy_meV_per_magnetic_atom": -55}, {"order": "spins opposed in 1/3 of the Fe–Fe pairs at 5.21 Å", "energy_meV_per_magnetic_atom": -17.0}, {"order": "parallel spins", "energy_meV_per_magnetic_atom": 0}]}, "ground_state": {"method": "r²SCAN", "program": "dft", "energy_above_hull_meV_per_atom": 46}, "notes_on_the_results": {"notes": ["By their coarse meshes of k-points, the list's energies can be several meV off.", "Spins are opposed in all of the Fe–Fe pairs at 5.21 Å and in none at 7.37 Å. The spins form alternating (111) layers, 3.0 Å apart.", "This is the lowest state found from five collinear starts. The list's distances and energies, per Fe, are from rougher runs with fewer k-points, on the structure relaxed from parallel spins. With the two compared states relaxed and with the full k-points, this state lies 79 meV per Fe below parallel spins. The list leaves out the state without moments, which lies at +374."]}}